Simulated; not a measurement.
{"formula": "Pd4Cu2Zn", "space_group": "P1", "property": "orbital make-up of the electronic states", "method": {"name": "r²SCAN, with Löwdin's projections of the states", "program": "our DFT code", "known_error": "In our tests on 61 crystals, our DFT code and VASP agreed within 0.05 eV on a centre and 1 point on a share nine times in ten, but another choice of orbitals often changes a share by 10 to 60% of itself, and typically moves a centre by 0.1 eV, or by 0.3 for an early metal's d and 0.7 for a metal's p."}, "notes": ["Our DFT code projects the states on free atoms' orbitals, made orthogonal by Löwdin's method, and our own script averages over energy, so counts and shares are approximate.", "A shell's centre is the mean energy of the middle 80% of its filled states, over all its element's atoms, and its marks are the means around their 10% and 90% points. Its count includes its share of the bonds, so a formally empty shell has one too.", "In our tests against measurement (in arXiv:1505.05245 and arXiv:2007.11150), r²SCAN put the d states of Zn and Cd 1.6 to 3.2 eV too high.", "Energies are from the Fermi level, and states are counted down to −12 eV, or −17 for Zn 3d. A shell may have gaps between its marks, so its centre is a mean and needn't be a level. Weight in a distant band can pull a mark far out, and the centre too.", "Densities of states are of both spins, and are converged to about 5%, except beside narrow peaks and in dips. Those at the Fermi level are averaged over about 0.1 eV, so beside a steep edge they take in its tail.", "The rest of the states lies in shells that aren't named, such as most elements' outer s, or in no orbital, as between the atoms. Most metals' empty p shells aren't projected on, so their neighbours' counts and shares take in part of that weight."], "values": {"filled_shells": {"Pd 4d": {"electrons_per_atom": 9.5, "centre_eV": -2.53, "lower_mark_eV": -4.5, "upper_mark_eV": -0.7}, "Cu 3d": {"electrons_per_atom": 9.8, "centre_eV": -2.45, "lower_mark_eV": -4.1, "upper_mark_eV": -1.0}, "Zn 3d": {"electrons_per_atom": 10.0, "centre_eV": -7.09, "lower_mark_eV": -7.3, "upper_mark_eV": -6.4}}, "states_at_the_fermi_level_per_eV_per_atom": 0.37, "mean_states_per_eV_per_atom_in_ranges_from_the_fermi_level": {"−1.5 to 0 eV": 1.54, "−0.3 to 0 eV": 0.45, "0 to 0.3 eV": 0.33, "0 to 1.5 eV": 0.3}, "shares_at_the_fermi_level_percent": {"Pd 4d": 55, "Cu 3d": 10, "the rest": 35}, "states_at_the_fermi_level_per_eV_per_atom_of_its_element": {"Pd 4d": 0.35, "Cu 3d": 0.13, "Zn 3d": 0.006}}, "structure": {"cell": {"a": 4.791, "b": 6.435, "c": 6.913, "alpha": 68.28, "beta": 80.79, "gamma": 81.06}, "sites": [["Pd", "1a", 0, 0, 0], ["Pd", "1a", 0.0024, 0.3622, 0.6419], ["Pd", "1a", 0.3318, 0.4368, 0.2875], ["Pd", "1a", 0.4652, 0.9651, 0.2011], ["Pd", "1a", 0.4797, 0.6048, 0.587], ["Pd", "1a", 0.5353, 0.1407, 0.7674], ["Pd", "1a", 0.8467, 0.1692, 0.3587], ["Pd", "1a", 0.9084, 0.7541, 0.7592], ["Cu", "1a", 0.0051, 0.7655, 0.3864], ["Cu", "1a", 0.1792, 0.3697, 0.9765], ["Cu", "1a", 0.389, 0.7317, 0.9188], ["Cu", "1a", 0.6766, 0.3677, 0.9778], ["Zn", "1a", 0.2989, 0.0156, 0.5454], ["Zn", "1a", 0.8082, 0.6056, 0.1759]], "relaxed_in": "r²SCAN", "starting_structure": "a calculated one from the Alexandria database"}, "ground_state": {"method": "r²SCAN", "program": "our DFT code", "energy_above_hull_meV_per_atom": 82, "magnetic_order": "none"}, "notes_on_the_results": {"notes": ["Within 1.5 eV of the Fermi level the density of states, per eV and atom and averaged over about 0.1 eV, is highest (2.26) at −1.00 eV. Within 1.5 eV of the Fermi level it is lowest (0.26) at the upper end of that range."]}, "run_times": {"this_property": ["Our DFT code, r²SCAN single point with density of states (14 atoms, 288 k-points, 1,694-point k-mesh for the density of states): 8.2 min on 16 vCPUs (Intel Xeon)."]}}